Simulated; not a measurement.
{"formula": "Tl2PdI2Cl4", "space_group": "C2/m", "property": "Bader charges", "method": {"name": "r²SCAN+rVV10, with Bader's analysis of the density", "program": "our DFT code", "known_error": "In our tests on over 100 crystals, our DFT code's and VASP's mean charges of an element differed by 0.01 e in the median, and by about 0.3 e at most, in perchlorates, where our DFT code's match a calculation with all the electrons."}, "notes": ["A Bader charge is not an oxidation state: in a salt it's usually smaller, and in an alloy it also counts how the atoms share the space.", "Our own script averages the atoms' charges, and gives any maximum of the density on a bond between two like atoms of a non-metal or metalloid to those atoms.", "The values leave out spin–orbit coupling."], "caution": "The crystal's structure or ground state is in some doubt; see the notes after the results.", "values": {"mean_charges_e": {"Tl": 0.74, "Pd": 0.68, "I": -0.05, "Cl": -0.52}, "mean_basin_volumes_Å3": {"Tl": 32.4, "Pd": 15.2, "I": 39.0, "Cl": 27.0}}, "structure": {"cell": {"a": 11.119, "b": 7.118, "c": 8.761, "beta": 129.89}, "sites": [["Tl", "4i", 0.2543, 0, 0.7687], ["Pd", "2a", 0, 0, 0], ["I", "4i", 0.3335, 0, 0.3678], ["Cl", "8j", 0.0362, 0.2315, 0.8475]], "relaxed_in": "r²SCAN+rVV10", "starting_structure": "a calculated one, made by putting other elements into a structure from the Materials Project or the Crystallography Open Database and relaxing it with the learned potential PET-OMat"}, "ground_state": {"method": "r²SCAN+rVV10", "program": "our DFT code", "energy_above_hull_meV_per_atom": 15, "magnetic_order": "none"}, "notes_on_the_results": {"notes": ["The remaining notes are on the crystal's structure and ground state.", "The crystal's relaxation moved far from the starting structure.", "In our tests on compounds of Rh, Ir, Pd, Pt or Au with oxygen or a halogen, so narrow a gap in r²SCAN+rVV10 was typically 45 to 65% narrower than HSE06's, which may itself be too wide."]}, "run_times": {"this_property": ["Our DFT code, r²SCAN+rVV10 single point with Bader charges (9 atoms, 160 k-points): 45 s on 4 vCPUs (Intel Xeon)."]}}